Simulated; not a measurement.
{"formula": "Cu2HgSnTe3.6S0.4", "space_group": "I-42m", "property": "random alloy", "of": {"alloy": "Cu2HgSn(Te1-xSx)4", "x": 0.1}, "method": {"name": "r²SCAN+rVV10 on a special quasirandom cell of 80 atoms, at 0 K and without the entropy of mixing; the gap is HSE06's without spin–orbit coupling, self-consistent on one k-point, plus what a dense mesh adds in the end members, and with degenerate band edges averaged", "program": "The DFT code, and icet 4.0 for the arrangement", "known_error": "In our tests on 80 compounds of Cu or Ag, HSE06 missed the measured gap by 0.35 eV on average, and was usually too narrow."}, "notes": ["The cell holds only 4 S atoms, so it is a rough stand-in for a random alloy.", "The distances are means over each shared site's 4 nearest atoms.", "Coordinates of k are in the reciprocal axes of the conventional cell."], "values": {"band_gap_eV": 0.4, "band_gap_with_spin_orbit_eV": null, "gap_type": "direct", "valence_top_at": "Γ", "conduction_bottom_at": "Γ", "gaps_to_the_conduction_edge_at_other_points_eV": {"zone-boundary point k = (0.5, 0.5, 0)": 0.47}, "bowing_at_this_x_eV": null, "end_members_gaps_in_this_structure_eV": {"Cu2HgSnS4": 0.71}, "mixing_energy_meV_per_atom": 10.4, "interaction_parameter_eV_per_shared_site": 0.232, "formation_energy_eV_per_atom": -0.176, "density_g_per_cm3": 6.63, "volume_Å3_per_atom": 28.75, "volume_above_vegards_law_percent": -0.1, "mean_nearest_neighbour_distances_Å": {"Cu–Te": 2.57, "Cu–S": 2.28, "Hg–Te": 2.82, "Hg–S": 2.65, "Sn–Te": 2.79, "Sn–S": 2.51}}, "structure": {"cell": {"a": 6.15, "c": 12.164}, "sites": [["Cu", "4d", 0, 0.5, 0.25], ["Hg", "2a", 0, 0, 0], ["Sn", "2b", 0, 0, 0.5], [{"Te": 0.9, "S": 0.1}, "8i", 0.2468, 0.2468, 0.3575]], "relaxed_in": "r²SCAN+rVV10", "starting_structure": "one between the relaxed Cu2HgSnTe4 and Cu2HgSnS4, both begun in the structure of Cu2HgSnTe4, which is a calculated one from the Materials Project"}, "ground_state": {"method": "r²SCAN+rVV10", "program": "dft", "energy_above_hull_meV_per_atom": 19}, "notes_on_the_results": {"notes": ["The gap with spin–orbit coupling has no value, since the coupling was calculated in r²SCAN+rVV10, whose gap is too small here, beside the coupling's strength in these elements, for its change to be carried over safely to HSE06.", "The bowing has no value, since Cu2HgSnTe4 has no gap without exact exchange, and in HSE06 its bands may come closer than the 0.39 eV at the points that were read, or be inverted.", "Among measured and predicted phases the hull is of Cu5Sn2Te7 (C2), HgTe (F-43m), Cu3SnS4 (I-42m) and SnTe (Fm-3m), and lies 9 meV per atom below the end members in this structure, from which the mixing energy is taken.", "The structure is the supercell's average, in Cu2HgSnTe4's symmetry, and the atoms lie up to 0.43 Å from its sites. A learned potential took the relaxation's first steps, and DFT finished it.", "The formation energy is relative to fcc Cu, solid Hg, grey Sn, orthorhombic S₈ and trigonal Te."]}, "run_times": {"this_property": ["r²SCAN+rVV10 single point, 5 runs (8 atoms): from 11 s (147 k-points, light settings) to 56 s (392 k-points) on 4 vCPUs, summing to 2.3 min.", "r²SCAN+rVV10 relaxation (8 atoms, 147 k-points, 5 steps): 12 s on 16 vCPUs (AMD EPYC).", "r²SCAN+rVV10 single point with band energies, 2 runs (8 atoms, 200 k-points): 13 s (bands at 100 k-points) and 22 s (bands at 301 k-points) on 16 vCPUs (AMD EPYC).", "r²SCAN+rVV10 single point with band energies, 4 runs: from 5 s (8 atoms, 10 k-points, bands at 3 k-points) to 13 min (80 atoms, 1 k-point, bands at 6 k-points) on 4 vCPUs (Intel Xeon), summing to 14 min.", "r²SCAN+rVV10 single point with density of states (8 atoms, 75 k-points, 600-point k-mesh for the density of states): 47 s on 4 vCPUs (Intel Xeon).", "r²SCAN+rVV10+SOC single point with density of states (8 atoms, 75 k-points, 600-point k-mesh for the density of states): 70 s on 16 vCPUs (AMD EPYC).", "r²SCAN+rVV10+SOC single point with band energies (8 atoms, 75 k-points, bands at 8 k-points): 16 s on 16 vCPUs (AMD EPYC).", "r²SCAN+rVV10+SOC single point with band energies, 2 runs (8 atoms, 10 k-points, bands at 3 k-points): 12 to 28 s each on 4 vCPUs (Intel Xeon).", "The learned potential PET-MAD, first guess at the structure, which DFT may not use (8 atoms): 12 s on 4 vCPUs (AMD EPYC).", "r²SCAN+rVV10 single point, 7 runs (8 atoms): from 10 s (200 k-points, light settings) to 21 s (80 k-points) on 4 vCPUs (AMD EPYC), summing to 1.7 min.", "r²SCAN+rVV10 relaxation, 2 runs (5 steps): 7 s (8 atoms, 245 k-points) and 2.3 min (80 atoms, 2×2×2 k-mesh) on 16 vCPUs (AMD EPYC).", "r²SCAN+rVV10 single point with band energies, 2 runs (8 atoms, 245 k-points): 13 s (bands at 115 k-points) and 22 s (bands at 401 k-points) on 16 vCPUs (AMD EPYC).", "r²SCAN+rVV10 single point with band energies, 2 runs (8 atoms, 245 k-points): 10 s (bands at 11 k-points) and 12 s (bands at 14 k-points) on 4 vCPUs (AMD EPYC).", "The learned potential PET-MAD, relaxations of the shaken end members, with the choice of their supercell (80 atoms): 53 s on 4 vCPUs (AMD EPYC).", "HSE06 single point with band energies, 4 runs (8 atoms, bands at 3 k-points): from 21 s (10 k-points) to 3.5 min (75 k-points) on 16 vCPUs (Intel Xeon), summing to 6.8 min.", "icet and the learned potential PET-MAD, search for a special quasirandom structure, and its relaxation to start DFT from (80 atoms): 61 s on 4 vCPUs (AMD EPYC).", "HSE06 single point with unfolded bands (80 atoms, 1 k-point, bands at 2 k-points): 32 min on 32 vCPUs (AMD EPYC).", "HSE06 single point with unfolded bands (80 atoms, 1 k-point, bands at 1 k-point): 43 min on 60 vCPUs (Intel Xeon).", "r²SCAN+rVV10+SOC single point with band energies (80 atoms, 1 k-point, bands at 1 k-point): 1.8 min on 16 vCPUs (AMD EPYC).", "Together these used 65 vCPU-hours.", "Of these, the runs added for a random alloy's supercell (methods run: r²SCAN+rVV10, a learned potential, HSE06, r²SCAN+rVV10+SOC) used 65 vCPU-hours.", "A calculation may also rest on runs that weren't added for it.", "Its runs, timed or not, include those on its pure end members."]}}